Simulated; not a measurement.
{"formula": "Sr8Cr3N8", "space_group": "C2/m", "property": "orbital make-up of the electronic states", "method": {"name": "r²SCAN, with Löwdin's projections of the states", "program": "our DFT code", "known_error": "In our tests on 61 crystals, our DFT code and VASP agreed within 0.05 eV on a centre and 1 point on a share nine times in ten, but another choice of orbitals often changes a share by 10 to 60% of itself, and typically moves a centre by 0.1 eV, or by 0.3 for an early metal's d and 0.7 for a metal's p."}, "notes": ["Our DFT code projects the states on free atoms' orbitals, made orthogonal by Löwdin's method, and our own script averages over energy, so counts and shares are approximate.", "A shell's centre is the mean energy of the middle 80% of its filled states, over all its element's atoms, and its marks are the means around their 10% and 90% points. Its count includes its share of the bonds, so a formally empty shell has one too.", "What a shell has below the lowest energy that is counted, as in the 2s bands of N, O and F, is left out, so its count can be short.", "Energies are from the valence-band top, and states are counted down to −12 eV. A shell may have gaps between its marks, so its centre is a mean and needn't be a level. Weight in a distant band can pull a mark far out, and the centre too.", "The shares of the highest filled and the lowest empty state are means over any states that are degenerate with them. Those within 0.3 eV can differ, since a flatter band nearby can outweigh that state.", "The rest of the states lies in shells that aren't named, such as most elements' outer s, or in no orbital, as between the atoms. Most metals' empty p shells aren't projected on, so their neighbours' counts and shares take in part of that weight.", "The empty d shell of Sr is projected on for the shares, and not for the counts.", "The d shell of Sr is wide enough to take in part of the neighbours' states, so its weight in the filled states can be too high.", "The remaining notes are on the crystal's structure and ground state.", "r²SCAN can choose the wrong magnetic order, or give one to a crystal that really has none.", "r²SCAN puts the magnetic metals Cr, Fe and Co too low in energy beside many of their compounds, so this crystal's energy above the hull may be too high."], "caution": "The crystal's structure or ground state is in some doubt; see the notes after the results.", "structure": {"cell": {"a": 19.042, "b": 5.301, "c": 7.594, "beta": 106.91}, "sites": [["Sr", "4i", 0.0975, 0, 0.4498], ["Sr", "4i", 0.1669, 0, 0.9691], ["Sr", "4i", 0.3027, 0, 0.6997], ["Sr", "4i", 0.4696, 0, 0.23], ["Cr", "2a", 0, 0, 0], ["Cr", "4i", 0.3126, 0, 0.2972], ["N", "4i", 0.026, 0, 0.7926], ["N", "4i", 0.2274, 0, 0.3332], ["N", "4i", 0.3182, 0, 0.0779], ["N", "4i", 0.3916, 0, 0.4813]], "relaxed_in": "r²SCAN", "starting_structure": "a calculated one from the Materials Project"}, "values": {"filled_shells": {"Cr 3d": {"electrons_per_atom": 4.6, "centre_eV": -3.43, "lower_mark_eV": -5.3, "upper_mark_eV": -1.4}, "N 2p": {"electrons_per_atom": 4.4, "centre_eV": -3.84, "lower_mark_eV": -5.1, "upper_mark_eV": -2.7}}, "shares_within_0.3_eV_of_the_valence_band_top_percent": {"Sr 4d": 59, "Cr 3d": 14, "N 2p": 9, "the rest": 18}, "shares_within_0.3_eV_of_the_conduction_band_bottom_percent": {"Cr 3d": 45, "Sr 4d": 32, "N 2p": 16, "the rest": 6}, "shares_of_the_highest_filled_state_percent": {"Sr 4d": 53, "Cr 3d": 24, "N 2p": 11, "the rest": 12}, "shares_of_the_lowest_empty_state_percent": {"Cr 3d": 42, "Sr 4d": 39, "N 2p": 13, "the rest": 6}}, "ground_state": {"method": "r²SCAN", "program": "our DFT code", "energy_above_hull_meV_per_atom": 58, "magnetic_order": "antiferromagnetic"}, "notes_on_the_results": {"notes": ["The remaining notes are on the crystal's structure and ground state.", "In its magnetic order, a distortion shifts atoms by up to 0.02 Å, which is averaged out in the structure that is given.", "Calculated moments can open a gap as narrow as this crystal's in one that is really a metal, as r²SCAN's do in TaSe₂, though a real gap may also be wider."]}, "run_times": {"this_property": ["Our DFT code, r²SCAN single point with density of states, 2 runs (76 atoms, 36 k-points, 150-point k-mesh for the density of states, spin-polarised): 46 to 48 min each on 16 vCPUs (AMD EPYC).", "Of these, the runs added for the analysis of the shells (methods run: r²SCAN) used 13 vCPU-hours.", "Of these, the runs added for the analysis of the band edges (methods run: r²SCAN) used 12 vCPU-hours.", "A calculation may also rest on runs that weren't added for it."]}}